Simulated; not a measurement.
{"formula": "Li8PbO6", "space_group": "R-3", "property": "electronic permittivity and Born charges", "method": {"name": "HSE06 perturbation theory, with the ions held, on the structure from r²SCAN", "program": "dft", "known_error": "In our tests of HSE06 on 19 crystals without moments, the electronic permittivity was typically 2% from the measured one, and at worst 35% too low."}, "notes": ["The indices and the reflectance, at normal incidence, hold well below the gap and above the vibrations, and the polarisability is by Clausius and Mossotti's relation. A single permittivity is a mean over directions, and the single index and the reflectance follow from the mean electronic permittivity. The principal indices are listed lowest first, and the birefringence is their spread.", "Tensors have x along a and y in the plane of a and b, and a Born tensor is that of the atom at its site's listed position, with a row for each direction of the field. An element's sites are numbered in the structure's order.", "The structure's stability wasn't tested in HSE06.", "The values leave out spin–orbit coupling.", "The remaining notes are on the crystal's structure and ground state.", "The gap in r²SCAN is typically 20 to 30% too narrow, by our tests."], "values": {"electronic_permittivity": 3.29, "refractive_index": 1.81, "principal_refractive_indices": [1.8, 1.8, 1.837], "birefringence": 0.036, "reflectance_below_the_gap": 0.083, "electronic_polarisability_Å3_per_formula_unit": 14.2, "electronic_permittivity_tensor": [[3.24, 0, 0], [0, 3.24, 0], [0, 0, 3.37]], "born_charges_e": [{"site": "Li1", "mean": 1.06, "tensor": [[1.18, -0.03, 0], [0.03, 1.18, 0], [0, 0, 0.81]]}, {"site": "Li2", "mean": 1.0, "tensor": [[0.87, -0.16, -0.04], [-0.19, 1.02, -0.14], [-0.02, 0, 1.12]]}, {"site": "Pb", "mean": 3.74, "tensor": [[3.76, 0, 0], [0, 3.76, 0], [0, 0, 3.71]]}, {"site": "O", "mean": -1.98, "tensor": [[-1.82, -0.19, 0.21], [-0.18, -2.11, 0.3], [0.16, 0.29, -2.0]]}]}, "structure": {"cell": {"a": 5.521, "c": 15.626}, "sites": [["Li", "6c", 0, 0, 0.3491], ["Li", "18f", 0.0199, 0.3712, 0.8787], ["Pb", "3a", 0, 0, 0], ["O", "18f", 0.0083, 0.3559, 0.7507]], "relaxed_in": "r²SCAN", "starting_structure": "a measured one from the Crystallography Open Database"}, "ground_state": {"method": "r²SCAN", "program": "dft", "energy_above_hull_meV_per_atom": 0, "magnetic_order": "none"}, "run_times": {"this_property": ["HSE06 single point (15 atoms, 25 k-points): 6 s on 16 vCPUs (AMD EPYC).", "HSE06 DFPT permittivity and Born charges with their ground state (15 atoms, 25 k-points, further k-points of its own for the field's response): 24 s on 16 vCPUs (AMD EPYC).", "Together these used 8.0 vCPU-minutes."]}}